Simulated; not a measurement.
{"formula": "Ti3MnPt12", "space_group": "P4/mmm", "property": "orbital make-up of the electronic states", "method": {"name": "r²SCAN, with Löwdin's projections of the states", "program": "our DFT code", "known_error": "In our tests on 61 crystals, our DFT code and VASP agreed within 0.05 eV on a centre and 1 point on a share nine times in ten, but another choice of orbitals often changes a share by 10 to 60% of itself, and typically moves a centre by 0.1 eV, or by 0.3 for an early metal's d and 0.7 for a metal's p."}, "notes": ["Our DFT code projects the states on free atoms' orbitals, made orthogonal by Löwdin's method, and our own script averages over energy, so counts and shares are approximate.", "A shell's centre is the mean energy of the middle 80% of its filled states, over all its element's atoms, and its marks are the means around their 10% and 90% points. Its count includes its share of the bonds, so a formally empty shell has one too.", "Energies are from the Fermi level, and states are counted down to −12 eV, or −17 for Ti 3d. A shell may have gaps between its marks, so its centre is a mean and needn't be a level. Weight in a distant band can pull a mark far out, and the centre too.", "Densities of states are of both spins, and are converged to about 5%, except beside narrow peaks and in dips. Those at the Fermi level are averaged over about 0.1 eV, so beside a steep edge they take in its tail.", "The rest of the states lies in shells that aren't named, such as most elements' outer s, or in no orbital, as between the atoms. Most metals' empty p shells aren't projected on, so their neighbours' counts and shares take in part of that weight.", "These states are calculated without spin–orbit coupling, which would split Pt 5d.", "The remaining notes are on the crystal's structure and ground state.", "r²SCAN can give a metal moments that are too large, or that the real one lacks, and can choose the wrong order."], "values": {"filled_shells": {"Ti 3d": {"electrons_per_atom": 2.7, "centre_eV": -3.17, "lower_mark_eV": -6.2, "upper_mark_eV": -0.8}, "Mn 3d": {"electrons_per_atom": 5.4, "centre_eV": -2.87, "lower_mark_eV": -5.1, "upper_mark_eV": -1.1}, "Pt 5d": {"electrons_per_atom": 8.9, "centre_eV": -3.79, "lower_mark_eV": -6.2, "upper_mark_eV": -1.2}}, "states_at_the_fermi_level_per_eV_per_atom": 0.49, "mean_states_per_eV_per_atom_in_ranges_from_the_fermi_level": {"−1.5 to 0 eV": 0.74, "−0.3 to 0 eV": 0.65, "0 to 0.3 eV": 0.32, "0 to 1.5 eV": 0.93}, "shares_at_the_fermi_level_percent": {"Pt 5d": 82, "Ti 3d": 9, "Mn 3d": 2, "the rest": 7}, "states_at_the_fermi_level_per_eV_per_atom_of_its_element": {"Ti 3d": 0.23, "Mn 3d": 0.15, "Pt 5d": 0.53}}, "structure": {"cell": {"a": 3.921, "c": 15.659}, "sites": [["Ti", "1a", 0, 0, 0], ["Ti", "2g", 0, 0, 0.2547], ["Mn", "1b", 0, 0, 0.5], ["Pt", "1c", 0.5, 0.5, 0], ["Pt", "1d", 0.5, 0.5, 0.5], ["Pt", "2h", 0.5, 0.5, 0.2482], ["Pt", "4i", 0, 0.5, 0.1241], ["Pt", "4i", 0, 0.5, 0.372]], "relaxed_in": "r²SCAN", "starting_structure": "a calculated one from the Alexandria database"}, "ground_state": {"method": "r²SCAN", "program": "our DFT code", "energy_above_hull_meV_per_atom": 0, "magnetic_order": "antiferromagnetic"}, "notes_on_the_results": {"notes": ["Within 1.5 eV of the Fermi level the density of states, per eV and atom and averaged over about 0.1 eV, is highest (1.72) at +0.90 eV. Within 1.5 eV of the Fermi level it is lowest (0.14) at +0.45 eV."]}, "run_times": {"this_property": ["Our DFT code, r²SCAN single point with density of states (32 atoms, 135 k-points, 765-point k-mesh for the density of states, spin-polarised): 6.0 min on 16 vCPUs (Intel Xeon)."]}}